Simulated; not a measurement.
{"formula": "Al2GeO4F2", "space_group": "Pnma", "property": "lattice thermal conductivity", "of": {"temperature_K": 300}, "method": {"name": "the phonons' Boltzmann equation with three-phonon, four-phonon and isotope scattering, and wave-like tunnelling between branches, on forces from r²SCAN", "program": "The DFT code, phono3py 4.13 and FourPhonon 1.3, with our own scripts for the force constants", "known_error": "In our test of r²SCAN near 300 K on 44 crystals that are bonded in three dimensions, it lay typically 13% above single crystals' measured values and 50% above polycrystals', and one in ten was off by a factor of 2."}, "notes": ["The crystal is taken as perfectly ordered, and any mixing of its elements on one kind of site, as in a solid solution, would usually lower the conductivity, and greatly if their masses differ widely.", "The conductivity is a mean over directions, for the perfect lattice as it is at 0 K, whether or not that survives to this temperature.", "The force constants were fitted to the forces in 40 randomly displaced supercells, with Born charges found by perturbation theory with r²SCAN.", "The strongest bonds set the cubic forces' share, which says little of a loosely held atom.", "The carriers' medians are weighted by the heat that each mode carries, and that of the free path needn't be the product of the other two. These medians follow whichever modes still carry the heat, so more scattering can raise them.", "Branches are counted from the lowest at each wavevector.", "The phonons' mesh has 175 wavevectors, and a listed mode's share of the heat is that of all its equivalent wavevectors together. The modes nearest Γ also stand for the longer waves that the mesh misses, so their shares, and those of the lowest frequencies, depend on the mesh.", "Tunnelling between branches is in the conductivity, and is left out of the shares of the heat and of the medians.", "The grains' walls are taken to scatter every phonon. The values by axis within one grain have the bulk crystal's tunnelling.", "An element's sites are numbered in the order in which the structure lists them.", "Wavevectors q are in the reciprocal axes of the conventional cell.", "The remaining notes are on the crystal's structure and ground state.", "The gap in r²SCAN is typically 20 to 30% too narrow, by our tests."], "values": {"conductivity_W_per_m_K": 22, "conductivity_by_axis_W_per_m_K": {"a": 22, "b": 21, "c": 22}, "isotopically_pure_conductivity_W_per_m_K": 22, "conductivity_in_100_nm_grains_W_per_m_K": 11, "conductivity_by_axis_within_one_100_nm_grain_W_per_m_K": {"a": 11, "b": 11, "c": 12}, "frequency_below_which_heat_is_carried_in_100_nm_grains_cm-1": {"50%": 122, "90%": 322}, "percent_of_heat_by_the_lowest_three_branches_in_100_nm_grains": 55, "lattice_thermal_diffusivity_mm2_per_s": 7.8, "isochoric_heat_capacity_MJ_per_m3_K": 2.78, "heat_carriers": {"median_free_path_nm": 90, "median_speed_km_per_s": 4.4, "median_lifetime_ps": 19, "percent_of_heat_capacity_that_carries_half_the_heat": 0.83}, "frequency_below_which_heat_is_carried_cm-1": {"50%": 94, "90%": 223}, "percent_of_heat_by_frequency_cm-1": {"0 to 100": 57, "100 to 150": 25, "150 to 200": 7, "200 to 250": 4, "250 to 300": 2, "300 to 350": 2, "over 350": 4}, "percent_of_heat_by_branch": {"1": 28, "2": 23, "3": 23, "4": 4, "5": 5, "6": 1, "7 to 108": 16}, "modes_that_carry_the_most_heat": [{"branch": 3, "at": "q = (1/5, 0, 0)", "equivalent_wavevectors": 2, "frequency_cm-1": 62, "speed_km_per_s": 8.1, "lifetime_ps": 68, "percent_of_heat": 4.2}, {"branch": 3, "at": "q = (0, 0, 1/7)", "equivalent_wavevectors": 2, "frequency_cm-1": 73, "speed_km_per_s": 7.0, "lifetime_ps": 44, "percent_of_heat": 3.0}, {"branch": 1, "at": "q = (1/5, 0, 1/7)", "equivalent_wavevectors": 4, "frequency_cm-1": 52, "speed_km_per_s": 4.2, "lifetime_ps": 79, "percent_of_heat": 2.9}, {"branch": 3, "at": "q = (0, 1/5, 0)", "equivalent_wavevectors": 2, "frequency_cm-1": 62, "speed_km_per_s": 7.7, "lifetime_ps": 46, "percent_of_heat": 2.8}, {"branch": 2, "at": "q = (1/5, 1/5, 0)", "equivalent_wavevectors": 4, "frequency_cm-1": 54, "speed_km_per_s": 4.9, "lifetime_ps": 64, "percent_of_heat": 2.7}, {"branch": 3, "at": "q = (1/5, 1/5, 0)", "equivalent_wavevectors": 4, "frequency_cm-1": 85, "speed_km_per_s": 7.5, "lifetime_ps": 26, "percent_of_heat": 2.6}, {"branch": 1, "at": "q = (1/5, 1/5, 1/7)", "equivalent_wavevectors": 8, "frequency_cm-1": 63, "speed_km_per_s": 4.2, "lifetime_ps": 40, "percent_of_heat": 2.6}, {"branch": 2, "at": "q = (1/5, 1/5, 1/7)", "equivalent_wavevectors": 8, "frequency_cm-1": 73, "speed_km_per_s": 4.8, "lifetime_ps": 28, "percent_of_heat": 2.3}], "heat_capacity_weighted_anharmonic_linewidth_percent_of_frequency": 0.69, "cubic_forces_at_classical_thermal_displacements_percent_of_harmonic": 13, "four_phonon_percent_of_heat_carrying_phonons_scattering": 2, "tunnelling_percent_of_conductivity": 3}, "structure": {"cell": {"a": 8.988, "b": 8.529, "c": 4.758}, "sites": [["Al", "8d", 0.131, 0.082, 0.093], ["Ge", "4c", 0.4399, 0.25, 0.9003], ["O", "4c", 0.0345, 0.25, 0.2786], ["O", "4c", 0.2462, 0.25, 0.9563], ["O", "8d", 0.0088, 0.5838, 0.2063], ["F", "8d", 0.249, 0.5534, 0.8959]], "relaxed_in": "r²SCAN", "starting_structure": "a measured one from the Crystallography Open Database"}, "ground_state": {"method": "r²SCAN", "program": "dft", "energy_above_hull_meV_per_atom": 0, "magnetic_order": "none"}, "notes_on_the_results": {"notes": ["The conductivity would be 2% higher without four-phonon scattering, and unchanged in the relaxation-time approximation.", "Our own correction for the longest sound waves, which phono3py's mesh samples poorly, gives 16% of the conductivity.", "Tunnelling isn't calculated again for the mean values without four-phonon scattering, with one isotope of each element and in grains, but is held at 0.67 W/(m K).", "By the fitted force constants, the lowest optical mode at Γ is 139 cm⁻¹, with 73% of its kinetic energy on F, 12% on Al and 10% on O; and the lowest mode of the waves that double the cell, at q = (1/2, 0, 0), is 87 cm⁻¹, moving the atoms mostly along b, with 33% of its kinetic energy on Ge, 27% on O (14% on O3), 23% on Al and 16% on F.", "A separate calculation of its harmonic spectrum, by frozen waves, found no imaginary mode at its own wavevectors."]}, "run_times": {"this_property": ["Drawing of randomly displaced supercells: 3 s on 4 vCPUs (Intel Xeon).", "r²SCAN single point, 44 runs: from 8 s (108 atoms, 3 k-points) to 35 s (180 atoms, 4 k-points) on 16 vCPUs (AMD EPYC), summing to 13 min.", "r²SCAN DFPT permittivity and Born charges with their ground state (36 atoms, 24 k-points, further k-points of its own for the field's response): 22 s on 16 vCPUs (AMD EPYC).", "phono3py and FourPhonon, phonon Boltzmann transport with three-phonon scattering and randomly sampled four-phonon processes, after a fit of force constants to given forces (36 atoms, 175 three-phonon q-points): 5.3 min on 16 vCPUs (AMD EPYC).", "Together these used 5.0 vCPU-hours."]}}